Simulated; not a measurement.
{"formula": "CaCu2F8", "space_group": "I422", "property": "band gap under pressure", "method": {"name": "r²SCAN, from cells of slightly less and more volume with the shape and atoms relaxed, at 0 K", "program": "dft", "known_error": "In our tests of r²SCAN on nine mostly stiff crystals without moments, the gap's dE/d ln V was on average 1.0 eV from the measured one and its dE/dP 7 meV per GPa, though a soft crystal's error per GPa can be many times that."}, "notes": ["The remaining notes are on the crystal's structure and ground state.", "In our tests on oxides and fluorides of Cu or Ag that is beyond divalent, the gap in r²SCAN was typically 45 to 65% narrower than HSE06's, which may itself be too wide."], "caution": "Some of these results are doubtful; see the notes after them.", "structure": {"cell": {"a": 5.328, "c": 10.213}, "sites": [["Ca", "2a", 0, 0, 0], ["Cu", "4d", 0, 0.5, 0.25], ["F", "16k", 0.1607, 0.327, 0.8698]], "relaxed_in": "r²SCAN", "starting_structure": "a calculated one from the Open Quantum Materials Database"}, "values": {"gap_slope_with_pressure_meV_per_GPa": null, "gap_slope_with_log_volume_eV": null, "least_direct_gap_slope_with_log_volume_eV": null, "hydrostatic_bulk_modulus_GPa": 38.8}, "ground_state": {"method": "r²SCAN", "program": "dft", "energy_above_hull_meV_per_atom": 75, "band_gap_eV": 1.76, "magnetic_order": "none"}, "notes_on_the_results": {"notes": ["With 2% less and more volume (steps of 0.02 in ln V), and the shape and atoms relaxed, the pressure changes by +0.82 and −0.73 GPa, which is a bulk modulus of 38.8 GPa. Each 1% of volume changes a by 0.40% and c by 0.21%.", "The r²SCAN gap changes by −26 meV when squeezed and by +1 meV when stretched. Those make no single slope. The squeezed side alone gives a dE/d ln V of 1.28 eV and the stretched side 0.05, and neither counts as a result.", "The least direct gap changes by −18 meV when squeezed and by +1 meV when stretched. Those make no single slope. The squeezed side alone gives a dE/d ln V of 0.91 eV and the stretched side 0.04, and neither counts as a result.", "The remaining notes are on the crystal's structure and ground state.", "The crystal's relaxation began in space group P1 with 11 atoms in the primitive cell, and ended within 0.03 Å of the higher symmetry of space group I422."]}, "run_times": {"this_property": ["r²SCAN relaxation in a fixed cell, 9 runs (11 atoms, 245 k-points): from 12 s (2 steps) to 21 s (4 steps) on 16 vCPUs (AMD EPYC), summing to 2.5 min.", "r²SCAN single point with band energies, 3 runs (11 atoms, 72 k-points): from 11 s (bands at 44 k-points) to 21 s (bands at 78 k-points) on 4 vCPUs (AMD EPYC), summing to 44 s.", "Together these used 42 vCPU-minutes."]}}